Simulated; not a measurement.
{"formula": "La4PtAgAu2", "space_group": "R-3m", "property": "Bader charges", "method": {"name": "r²SCAN, with Bader's analysis of the density", "program": "our DFT code", "known_error": "In our tests on over 100 crystals, our DFT code's and VASP's mean charges of an element differed by 0.01 e in the median, and by about 0.3 e at most, in perchlorates, where our DFT code's match a calculation with all the electrons."}, "notes": ["Sites are numbered by element in the order of the structure's list, and are given only where an element's atoms differ by 0.05 e or more.", "A Bader charge is not an oxidation state: in a salt it's usually smaller, and in an alloy it also counts how the atoms share the space.", "Our own script averages the atoms' charges, and gives any maximum of the density on a bond between two like atoms of a non-metal or metalloid to those atoms.", "Electrons between the atoms, as in an electride, count as an atom's unless the density has a maximum there.", "The values leave out spin–orbit coupling."], "values": {"mean_charges_e": {"La": 1.44, "Pt": -1.87, "Ag": -0.94, "Au": -1.48}, "charges_of_unlike_sites_e": {"La1": 1.47, "La2": 1.41}, "mean_basin_volumes_Å3": {"La": 22.7, "Pt": 31.2, "Ag": 27.5, "Au": 30.9}}, "structure": {"cell": {"a": 5.306, "c": 26.001}, "sites": [["La", "6c", 0, 0, 0.1183], ["La", "6c", 0, 0, 0.3681], ["Pt", "3a", 0, 0, 0], ["Ag", "3b", 0, 0, 0.5], ["Au", "6c", 0, 0, 0.2395]], "relaxed_in": "r²SCAN", "starting_structure": "a calculated one from the Alexandria database"}, "ground_state": {"method": "r²SCAN", "program": "our DFT code", "energy_above_hull_meV_per_atom": 60, "magnetic_order": "none"}, "run_times": {"this_property": ["Our DFT code, r²SCAN single point with Bader charges (8 atoms, 500 k-points): 22 s on 4 vCPUs (AMD EPYC)."]}}